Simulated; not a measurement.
{"formula": "Ga8Al", "space_group": "P-1", "property": "orbital make-up of the electronic states", "method": {"name": "r²SCAN, with Löwdin's projections of the states", "program": "our DFT code", "known_error": "In our tests on 61 crystals, our DFT code and VASP agreed within 0.05 eV on a centre and 1 point on a share nine times in ten, but another choice of orbitals often changes a share by 10 to 60% of itself, and typically moves a centre by 0.1 eV, or by 0.3 for an early metal's d and 0.7 for a metal's p."}, "notes": ["Our DFT code projects the states on free atoms' orbitals, made orthogonal by Löwdin's method, and our own script averages over energy, so counts and shares are approximate.", "A shell's centre is the mean energy of the middle 80% of its filled states, over all its element's atoms, and its marks are the means around their 10% and 90% points. Its count includes its share of the bonds, so a formally empty shell has one too.", "Energies are from the Fermi level, and states are counted down to −17 eV. A shell may have gaps between its marks, so its centre is a mean and needn't be a level. Weight in a distant band can pull a mark far out, and the centre too.", "Densities of states are of both spins, and are converged to about 5%, except beside narrow peaks and in dips. Those at the Fermi level are averaged over about 0.1 eV, so beside a steep edge they take in its tail.", "The rest of the states lies in shells that aren't named, such as most elements' outer s, or in no orbital, as between the atoms."], "caution": "The crystal's structure or ground state is in some doubt; see the notes after the results.", "values": {"filled_shells": {"Ga 4s": {"electrons_per_atom": 1.2, "centre_eV": -5.68, "lower_mark_eV": -10.1, "upper_mark_eV": -1.3}, "Ga 4p": {"electrons_per_atom": 1.9, "centre_eV": -4.1, "lower_mark_eV": -9.2, "upper_mark_eV": -0.7}, "Al 3p": {"electrons_per_atom": 1.9, "centre_eV": -4.63, "lower_mark_eV": -9.5, "upper_mark_eV": -0.9}}, "states_at_the_fermi_level_per_eV_per_atom": 0.34, "mean_states_per_eV_per_atom_in_ranges_from_the_fermi_level": {"−1.5 to 0 eV": 0.36, "−0.3 to 0 eV": 0.33, "0 to 0.3 eV": 0.33, "0 to 1.5 eV": 0.37}, "shares_at_the_fermi_level_percent": {"Ga 4p": 66, "Ga 4s": 23, "Al 3p": 6, "the rest": 5}, "states_at_the_fermi_level_per_eV_per_atom_of_its_element": {"Ga 4s": 0.087, "Ga 4p": 0.25, "Al 3p": 0.19}}, "structure": {"cell": {"a": 2.737, "b": 7.921, "c": 7.78, "alpha": 77.19, "beta": 84.58, "gamma": 83.51}, "sites": [["Ga", "2i", 0.1528, 0.7002, 0.324], ["Ga", "2i", 0.6344, 0.6465, 0.6478], ["Ga", "2i", 0.566, 0.3246, 0.0137], ["Ga", "2i", 0.4617, 0.9863, 0.6774], ["Al", "1a", 0, 0, 0]], "relaxed_in": "r²SCAN", "starting_structure": "a calculated one from the Alexandria database"}, "ground_state": {"method": "r²SCAN", "program": "our DFT code", "energy_above_hull_meV_per_atom": 96, "magnetic_order": "none"}, "notes_on_the_results": {"notes": ["Within 1.5 eV of the Fermi level the density of states, per eV and atom and averaged over about 0.1 eV, is highest (0.41) at the upper end of that range. Within 1.5 eV of the Fermi level it is lowest (0.33) at +0.15 eV.", "The remaining notes are on the crystal's structure and ground state.", "The crystal's relaxation moved far from the starting structure."]}, "run_times": {"this_property": ["Our DFT code, r²SCAN single point with density of states (9 atoms, 325 k-points, 1,944-point k-mesh for the density of states): 43 s on 16 vCPUs (AMD EPYC)."]}}